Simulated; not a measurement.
{"formula": "Li2Mn(SO4)2", "space_group": "P2_1/c", "property": "magnetic ordering temperature, exchange couplings and magnons", "method": {"name": "r²SCAN+U (U = 1.7 eV on Mn) fit to collinear orders' energies, with a classical Monte Carlo", "program": "The DFT code and UppASD 6.0.2", "known_error": "On oxides and fluorides with a U it was mostly too low, and came within a quarter of the measured ordering temperature for 7 of 9 in our first test but only 1 of 11 in a second, where it gave 0.1 to 2 times the measured one, and it was far too high for a ferromagnetic iodide."}, "notes": ["These values belong to the calculated collinear order, which may well not be the real one, and another order would have others.", "The couplings are from the energies of collinear orders, with the relaxed crystal held. 17 runs were made, in cells of up to 52 atoms. The k-meshes have 16 to 36 points.", "The magnons are from linear spin-wave theory without anisotropy.", "The Curie–Weiss temperature is much rougher than an ordering temperature, and can have the wrong sign where couplings compete.", "A coupling's neighbours are the number of such pairs that an atom of its first site has, on average.", "With the same couplings, quantum spins S would have mean-field and Curie–Weiss temperatures (S + 1)/S times as large as these classical ones.", "With a U the couplings and magnons may still be too strong. Classical spins order too low, which can hide that in the temperature.", "The remaining notes are on the crystal's structure and ground state.", "In our tests on oxides of divalent Mn or Ni, the gap in r²SCAN with a U was mostly too narrow, by up to 1.8 eV.", "r²SCAN+U can choose the wrong magnetic order, or give one to a crystal that really has none."], "structure": {"cell": {"a": 4.991, "b": 8.321, "c": 8.852, "beta": 121.07}, "sites": [["Li", "4e", 0.0181, 0.1305, 0.6047], ["Mn", "2a", 0, 0, 0], ["S", "4e", 0.3315, 0.6976, 0.2984], ["O", "4e", 0.1768, 0.5857, 0.1494], ["O", "4e", 0.1914, 0.6392, 0.7456], ["O", "4e", 0.2886, 0.6467, 0.4449], ["O", "4e", 0.3295, 0.2037, 0.1372]], "relaxed_in": "r²SCAN+U (U = 1.7 eV on Mn)", "starting_structure": "a calculated one from the Materials Project"}, "values": {"neel_temperature_K": 6.1, "mean_field_temperature_K": 9.1, "curie_weiss_temperature_K": -12, "model_keeps_the_order": true, "magnon_bandwidth_meV": 1.1, "fastest_magnon_speed_km_per_s": 0.7, "slowest_magnon_speed_km_per_s": 0.19, "mean_spins_with_what_they_induce_μB": {"Mn": 5.0}, "chief_couplings": [{"pair": "Mn–Mn", "distance_Å": 4.99, "neighbours": 2, "spins": "parallel", "J_meV": -0.22}, {"pair": "Mn–Mn", "distance_Å": 6.07, "neighbours": 4, "spins": "opposed", "J_meV": -0.49}, {"pair": "Mn–Mn", "distance_Å": 6.25, "neighbours": 4, "spins": "opposed", "J_meV": -0.2}]}, "ground_state": {"method": "r²SCAN+U", "program": "dft", "energy_above_hull_meV_per_atom": 0, "magnetic_order": "antiferromagnetic"}, "notes_on_the_results": {"notes": ["They are fitted to E = −Σ J e·e over pairs of unit vectors, so a positive J favours parallel spins. There are 6 couplings, out to 8.9 Å, which take in those of longer bonds. Of the couplings, 3 are too small to tell from none, and taken as none. The fit misses the energies by 0.00 meV per spin, where those energies span 2.8 meV per spin.", "All of one atom's couplings add up to: Mn +2.35 meV. In such a sum each counts as positive where it favours this order. In the model, parallel spins lie 2.8 meV per spin above this order, with the structure held.", "In the model this order is stable against every small turn, so no spiral, canting or other order lies lower."]}, "run_times": {"this_property": ["r²SCAN+U single point, 17 runs (spin-polarised): from 9 s (26 atoms, 36 k-points) to 42 s (52 atoms, 3×3×3 k-mesh) on 16 vCPUs, summing to 5.0 min.", "UppASD, classical Heisenberg Monte Carlo temperature scan with the model's ground state and spin waves (2 spins and 10 couplings per cell, supercells of some thousands of spins): 21 s on 16 vCPUs (AMD EPYC).", "Together these used 86 vCPU-minutes."]}}